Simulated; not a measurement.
{"formula": "C7H15N3O6", "space_group": "P1", "property": "electric field gradients and quadrupole couplings", "method": {"name": "r²SCAN+rVV10", "program": "dft", "known_error": "In our tests on 74 crystals, 83 quadrupole couplings of various elements lay typically 10% from the measured ones, and within 25% four times in five, though small ones can be far off."}, "notes": ["The gradients are for atoms at rest. Vzz is the tensor's principal value of largest size. A coupling is the size of eQVzz/h, for the isotope's tabulated quadrupole moment Q (Stone, IAEA, INDC(NDS)-0833, 2021). A site's number counts its element's sites in the structure's order.", "Our tests had no ²H, and no ¹⁴N in a molecule. Where water or a CH₃, NH₃ or NH₄ group turns, a measured coupling is an average, and can be far smaller.", "The remaining notes are on the crystal's structure and ground state.", "In a crystal of molecules, the gap in r²SCAN+rVV10 was typically 35 to 45% narrower than by G₀W₀ in our tests."], "caution": "Some of these results are doubtful; see the notes after them.", "values": {"sites": {"C1": {"Vzz_1e21_V_per_m2": -1.07, "asymmetry": 0.93}, "C2": {"Vzz_1e21_V_per_m2": 3.94, "asymmetry": 0.35}, "C3": {"Vzz_1e21_V_per_m2": 2.79, "asymmetry": 0.65}, "C4": {"Vzz_1e21_V_per_m2": 3.22, "asymmetry": 0.34}, "C5": {"Vzz_1e21_V_per_m2": 3.36, "asymmetry": 0.31}, "C6": {"Vzz_1e21_V_per_m2": 3.68, "asymmetry": 0.47}, "C7": {"Vzz_1e21_V_per_m2": 3.99, "asymmetry": 0.33}, "H1": {"Vzz_1e21_V_per_m2": 2.59, "asymmetry": 0.06, "isotope": "2H", "quadrupole_coupling_size_MHz": 0.179, "highest_NQR_line_MHz": 0.137}, "H2": {"Vzz_1e21_V_per_m2": 2.7, "asymmetry": 0.04, "isotope": "2H", "quadrupole_coupling_size_MHz": 0.186, "highest_NQR_line_MHz": 0.142}, "H3": {"Vzz_1e21_V_per_m2": 3.6, "asymmetry": 0.12, "isotope": "2H", "quadrupole_coupling_size_MHz": 0.249, "highest_NQR_line_MHz": 0.194}, "H4": {"Vzz_1e21_V_per_m2": 2.5, "asymmetry": 0.02, "isotope": "2H", "quadrupole_coupling_size_MHz": 0.173, "highest_NQR_line_MHz": 0.131}, "H5": {"Vzz_1e21_V_per_m2": 2.28, "asymmetry": 0.02, "isotope": "2H", "quadrupole_coupling_size_MHz": 0.158, "highest_NQR_line_MHz": 0.119}, "H6": {"Vzz_1e21_V_per_m2": 2.59, "asymmetry": 0.05, "isotope": "2H", "quadrupole_coupling_size_MHz": 0.179, "highest_NQR_line_MHz": 0.137}, "H7": {"Vzz_1e21_V_per_m2": 2.62, "asymmetry": 0.07, "isotope": "2H", "quadrupole_coupling_size_MHz": 0.181, "highest_NQR_line_MHz": 0.139}, "H8": {"Vzz_1e21_V_per_m2": 2.5, "asymmetry": 0.04, "isotope": "2H", "quadrupole_coupling_size_MHz": 0.173, "highest_NQR_line_MHz": 0.131}, "H9": {"Vzz_1e21_V_per_m2": 2.41, "asymmetry": 0.19, "isotope": "2H", "quadrupole_coupling_size_MHz": 0.167, "highest_NQR_line_MHz": 0.133}, "H10": {"Vzz_1e21_V_per_m2": 3.2, "asymmetry": 0.18, "isotope": "2H", "quadrupole_coupling_size_MHz": 0.221, "highest_NQR_line_MHz": 0.176}, "H11": {"Vzz_1e21_V_per_m2": 2.63, "asymmetry": 0.08, "isotope": "2H", "quadrupole_coupling_size_MHz": 0.182, "highest_NQR_line_MHz": 0.14}, "H12": {"Vzz_1e21_V_per_m2": 2.65, "asymmetry": 0.05, "isotope": "2H", "quadrupole_coupling_size_MHz": 0.183, "highest_NQR_line_MHz": 0.14}, "H13": {"Vzz_1e21_V_per_m2": 3.3, "asymmetry": 0.15, "isotope": "2H", "quadrupole_coupling_size_MHz": 0.228, "highest_NQR_line_MHz": 0.18}, "H14": {"Vzz_1e21_V_per_m2": 3.86, "asymmetry": 0.13, "isotope": "2H", "quadrupole_coupling_size_MHz": 0.266, "highest_NQR_line_MHz": 0.208}, "H15": {"Vzz_1e21_V_per_m2": 3.16, "asymmetry": 0.2, "isotope": "2H", "quadrupole_coupling_size_MHz": 0.218, "highest_NQR_line_MHz": 0.175}, "O1": {"Vzz_1e21_V_per_m2": -14.7, "asymmetry": 0.78, "isotope": "17O", "quadrupole_coupling_size_MHz": 9.07, "highest_NQR_line_MHz": 2.49}, "O2": {"Vzz_1e21_V_per_m2": -14.0, "asymmetry": 0.46, "isotope": "17O", "quadrupole_coupling_size_MHz": 8.64, "highest_NQR_line_MHz": 2.49}, "O3": {"Vzz_1e21_V_per_m2": 15.4, "asymmetry": 0.86, "isotope": "17O", "quadrupole_coupling_size_MHz": 9.54, "highest_NQR_line_MHz": 2.58}, "O4": {"Vzz_1e21_V_per_m2": -14.1, "asymmetry": 0.35, "isotope": "17O", "quadrupole_coupling_size_MHz": 8.74, "highest_NQR_line_MHz": 2.56}, "O5": {"Vzz_1e21_V_per_m2": -11.9, "asymmetry": 0.59, "isotope": "17O", "quadrupole_coupling_size_MHz": 7.39, "highest_NQR_line_MHz": 2.09}, "O6": {"Vzz_1e21_V_per_m2": -12.3, "asymmetry": 0.6, "isotope": "17O", "quadrupole_coupling_size_MHz": 7.63, "highest_NQR_line_MHz": 2.16}, "N1": {"Vzz_1e21_V_per_m2": -6.88, "asymmetry": 0.35, "Vzz_axis": "at 84° to the line to its nearest atom, an H", "isotope": "14N", "quadrupole_coupling_size_MHz": 3.4, "highest_NQR_line_MHz": 2.85}, "N2": {"Vzz_1e21_V_per_m2": 3.18, "asymmetry": 0.19, "Vzz_axis": "towards a neighbouring C", "isotope": "14N", "quadrupole_coupling_size_MHz": 1.57, "highest_NQR_line_MHz": 1.25}, "N3": {"Vzz_1e21_V_per_m2": -5.82, "asymmetry": 0.32, "Vzz_axis": "at 89° to the line to its nearest atom, an H", "isotope": "14N", "quadrupole_coupling_size_MHz": 2.88, "highest_NQR_line_MHz": 2.39}}}, "structure": {"cell": {"a": 4.691, "b": 7.338, "c": 8.365, "alpha": 114.17, "beta": 90.57, "gamma": 105.3}, "sites": [["C", "1a", 0, 0, 0], ["C", "1a", 0.0414, 0.7876, 0.8958], ["C", "1a", 0.1195, 0.1579, 0.9216], ["C", "1a", 0.287, 0.6884, 0.3113], ["C", "1a", 0.3389, 0.4883, 0.1766], ["C", "1a", 0.5007, 0.8755, 0.2957], ["C", "1a", 0.9243, 0.0839, 0.7477], ["H", "1a", 0.0556, 0.6856, 0.2917], ["H", "1a", 0.1272, 0.064, 0.1311], ["H", "1a", 0.2032, 0.2045, 0.4383], ["H", "1a", 0.2355, 0.8017, 0.5763], ["H", "1a", 0.2561, 0.555, 0.4912], ["H", "1a", 0.3486, 0.1633, 0.8963], ["H", "1a", 0.4456, 0.8674, 0.1656], ["H", "1a", 0.5713, 0.7587, 0.5367], ["H", "1a", 0.5704, 0.0964, 0.5451], ["H", "1a", 0.5932, 0.6446, 0.861], ["H", "1a", 0.7282, 0.8645, 0.3061], ["H", "1a", 0.7663, 0.9887, 0.0158], ["H", "1a", 0.8191, 0.4765, 0.7945], ["H", "1a", 0.8826, 0.2352, 0.4337], ["H", "1a", 0.911, 0.3898, 0.0609], ["O", "1a", 0.0935, 0.3007, 0.4387], ["O", "1a", 0.2942, 0.7708, 0.8655], ["O", "1a", 0.4837, 0.0703, 0.4245], ["O", "1a", 0.5799, 0.454, 0.1904], ["O", "1a", 0.7441, 0.181, 0.7395], ["O", "1a", 0.9434, 0.9184, 0.6236], ["N", "1a", 0.1139, 0.3633, 0.0468], ["N", "1a", 0.3443, 0.7017, 0.4917], ["N", "1a", 0.7991, 0.6236, 0.8495]], "relaxed_in": "r²SCAN+rVV10", "starting_structure": "a measured one from the Crystallography Open Database"}, "ground_state": {"method": "r²SCAN+rVV10", "program": "dft", "energy_above_hull_meV_per_atom": 120, "magnetic_order": "none"}, "notes_on_the_results": {"notes": ["By Löwdin's projections, N1's p orbital along the axis of Vzz holds 1.58 electrons, and the two across it 1.24 each on average; N2's p orbital along the axis of Vzz holds 1.25 electrons, and the two across it 1.43 each on average; N3's p orbital along the axis of Vzz holds 1.62 electrons, and the two across it 1.30 each on average. These counts move charge from anions to cations, so they compare only between sites with like neighbours, and to about 0.03 electron. In our tests such counts followed large changes of a gradient, but not always those of about 10%.", "Where the asymmetry is near 1, Vzz's sign and axis say little."]}, "run_times": {"this_property": ["r²SCAN+rVV10 single point with electric field gradients (31 atoms, 160 k-points): 14 s on 16 vCPUs (AMD EPYC).", "r²SCAN+rVV10 single point (31 atoms, 160 k-points): 25 s on 16 vCPUs (AMD EPYC).", "Together these used 10 vCPU-minutes."]}}